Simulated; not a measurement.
{"formula": "PbAlO(BO3)", "space_group": "Pnma", "property": "relaxed structure and ground state", "method": {"name": "HSEsol", "program": "dft", "in_general": "The crystal is relaxed with density functional theory in a plane-wave PAW code, using HSEsol, a hybrid of PBEsol with a quarter of exact exchange at short range, with spin. DFT starts from a learned potential's guess (PET-MAD or PET-OMat) where that lies near the starting structure, and from the starting structure too where the guess goes far. A few collinear magnetic orders are tried wherever a moment survives, and the relaxation keeps the starting symmetry unless such an order lowers it. All this is at 0 K, for perfectly ordered crystals, without zero-point energy, spin–orbit coupling, a Hubbard U or long-range dispersion forces. Here r²SCAN relaxes each crystal first and searches its magnetic orders. HSEsol then relaxes it again on a coarser k-mesh, and its energy is corrected to the usual mesh by the change that r²SCAN shows between the two. In HSE06, where we tested it, that leaves an error of about 2 meV per atom in an insulator, and up to 20 in a metal. Where both functionals give a crystal no moments and a gap of over 0.15 eV, and r²SCAN shows that the coarser mesh displaces its structure, that is corrected in the same way.", "caveats": ["Spin–orbit coupling, which is left out, may narrow this gap. In our tests on 186 insulators with lead, pooled over methods from PBE and r²SCAN to hybrids and G₀W₀, it took 0.3 eV off the gap in the median, and up to 1.4.", "HSEsol keeps HSE06's screening length, which HSE06's authors chose partly by its agreement with 13 solids' measured band gaps, and this crystal may have been among them."]}, "values": {"volume_Å3_per_atom": 11.34, "density_g_per_cm3": 6.46, "formation_energy_eV_per_atom": -2.46, "band_gap_eV": 3.97, "least_direct_gap_eV": 4.07, "magnetic_order": "none"}, "structure": {"cell": {"a": 7.012, "b": 5.705, "c": 7.939}, "sites": [["Pb", "4c", 0.072, 0.25, 0.363], ["Al", "4a", 0, 0, 0], ["B", "4c", 0.2712, 0.25, 0.7579], ["O", "4c", 0.1626, 0.25, 0.9011], ["O", "4c", 0.4018, 0.25, 0.387], ["O", "8d", 0.1718, 0.5432, 0.1853]], "relaxed_in": "HSEsol", "starting_structure": "a measured one from the Crystallography Open Database", "before_relaxation": {"space_group": "Pnma", "cell": {"a": 6.921, "b": 5.713, "c": 8.021}, "sites": [["Pb", "4c", 0.0623, 0.25, 0.3619], ["Al", "4a", 0, 0, 0], ["B", "4c", 0.2701, 0.25, 0.7585], ["O", "4c", 0.1669, 0.25, 0.9039], ["O", "4c", 0.4002, 0.25, 0.3885], ["O", "8d", 0.1722, 0.5436, 0.1844]]}}, "measured": ["Measured at an unlisted temperature: a = 6.921 Å, b = 5.713 Å and c = 8.021 Å (Park et al., Solid State Sciences 5, 565, 2003; COD 1533961). The relaxed volume is 0.1% larger. In the measured cell, the relaxed fractional coordinates put every atom within 0.07 Å of its measured place."], "notes_on_the_results": {"notes": ["Relaxed PbAlO(BO₃): space group Pnma, 28 atoms in the primitive cell, 11.34 Å³ per atom, 6.46 g/cm³", "Neighbours: Pb has 4 O (2 at 2.30 and 2 at 2.32 Å) [PbO₄, all to one side, with angles of 68, 75, 93 and 126°]. Al has 6 O (2 at 1.82, 2 at 1.92 and 2 at 1.99 Å) [AlO₆ octahedron, angles 81 to 99°]. B has 3 O at 1.37 Å. O1 has 1 B at 1.37 Å and 2 Al at 1.99 Å. O2 has 2 Al at 1.82 Å (103° apart) and 2 Pb at 2.32 Å. O3 has 1 B at 1.37 Å, 1 Al at 1.92 Å (B–O–Al 128°) and 1 Pb at 2.30 Å. The shortest Al–Al distance is 2.85 Å, Pb–Al 3.25 Å and Pb–Pb 3.73 Å.", "Formation energy: −2.460 eV per atom, from fcc Pb (space group Fm-3m), fcc Al (space group Fm-3m), α-rhombohedral B (space group R-3m) and O₂ molecules.", "Magnetism: no moments.", "r²SCAN had relaxed the crystal to 11.60 Å³ per atom.", "Band gap (HSEsol): 3.97 eV, indirect, from Γ to a point near k = (0, 0.2, 0.25). At their nearest, the two edges' k-points lie 0.30 Å⁻¹ apart. The least direct gap is 4.07 eV, at a point near k = (0, 0.07, 0). Spin–orbit coupling, which is left out, may narrow this gap. In our tests on 186 insulators with lead, pooled over methods from PBE and r²SCAN to hybrids and G₀W₀, it took 0.3 eV off the gap in the median, and up to 1.4. On this structure r²SCAN's gap is 3.46 eV, and its least direct gap is 3.56 eV. Here k is in the reciprocal axes of the conventional cell."]}, "run_times": {"this_calculation": ["r²SCAN single point, 3 runs (28 atoms): from 7 s (12 k-points) to 23 s (120 k-points) on 4 vCPUs, summing to 48 s.", "r²SCAN single point (28 atoms, 120 k-points): 6 s on 16 vCPUs (AMD EPYC).", "r²SCAN relaxation (28 atoms, 36 k-points, 6 steps): 18 s on 4 vCPUs (Intel Xeon 6975P-C).", "HSEsol relaxation (28 atoms, 12 k-points, 9 steps): 5.5 min on 16 vCPUs (Intel Xeon).", "r²SCAN single point with band energies (28 atoms, 36 k-points, bands at 56 k-points): 14 s on 16 vCPUs (Intel Xeon).", "r²SCAN single point with band energies, 2 runs (28 atoms, 36 k-points): 10 s (bands at 7 k-points) and 16 s (bands at 14 k-points) on 4 vCPUs (AMD EPYC).", "HSEsol single point with band energies (28 atoms, 16 k-points, bands at 3 k-points): 51 s on 16 vCPUs (AMD EPYC).", "Together these used 1.9 vCPU-hours."]}}